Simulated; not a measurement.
{"formula": "La6Ge3S14", "space_group": "P3", "property": "Seebeck coefficient against doping and temperature", "of": {"carriers": "holes"}, "method": {"name": "Boltzmann equation at a constant relaxation time, on r²SCAN's bands with spin–orbit coupling", "program": "The DFT code and BoltzTraP2 26.3.1", "known_error": "In our only tests with gaps over 1 eV in r²SCAN, on three oxides and TiCoSb, whose gaps reach 2.2 eV, it fell short of all 14 measured coefficients, typically by a third. Our checks add no k-points between the lines that a note describes, so a value can occasionally be off by several times what they show, above all where many bands cross near an edge, as in a supercell."}, "notes": ["Each mass is that of one parabolic band with as many holes and the same conductivity or Seebeck coefficient.", "The values without an axis are for grains of all orientations side by side.", "While one sign of carrier conducts, the coefficient depends on how the relaxation time changes with energy, and not on its length. The second set of values has scattering in proportion to the density of states, which in doped crystals missed measurements by more, nearly always falling short, and sometimes had the wrong sign.", "The highest power factor is sought among the dopings of 10¹⁷ to 10²¹ per cm³ that give the coefficient the carriers' own sign, and leave the Fermi level within 0.5 eV of the gap.", "Doping only moves the Fermi level in the static crystal's bands, which is crude at 10²¹ per cm³. Phonon drag and polarons are left out, and whether the crystal can be so doped or so heated isn't calculated.", "The remaining notes are on the crystal's structure and ground state.", "The gap in r²SCAN is typically 20 to 30% too narrow, by our tests."], "values": {"net_doping_per_cm3": [1e+18, 1e+19, 1e+20, 1e+21], "seebeck_coefficient_microvolt_per_K": {"300 K": [617, 418, 220, 20], "600 K": [655, 456, 256, 39], "900 K": [666, 472, 272, 52]}, "seebeck_coefficient_with_scattering_by_density_of_states_microvolt_per_K": {"300 K": [601, 403, 209, 6], "600 K": [645, 446, 246, 26], "900 K": [654, 463, 263, 41]}, "seebeck_coefficient_by_axis_microvolt_per_K": {"a": {"300 K": [614, 416, 217, 19], "600 K": [654, 456, 256, 43], "900 K": [667, 473, 273, 56]}, "c": {"300 K": [618, 420, 221, 20], "600 K": [655, 457, 256, 37], "900 K": [665, 471, 271, 49]}}, "conductivity_over_relaxation_time_1e18_per_ohm_m_s": {"300 K": [0.011, 0.11, 1.1, 6.9], "600 K": [0.0083, 0.083, 0.8, 5.1], "900 K": [0.0061, 0.06, 0.58, 3.8]}, "conductivity_over_relaxation_time_by_axis_1e18_per_ohm_m_s": {"a": {"300 K": [0.0065, 0.064, 0.62, 3.7], "600 K": [0.0047, 0.046, 0.45, 2.8], "900 K": [0.0034, 0.034, 0.32, 2.1]}, "c": {"300 K": [0.021, 0.21, 2.1, 13], "600 K": [0.016, 0.16, 1.5, 9.6], "900 K": [0.011, 0.11, 1.1, 7.0]}}, "undoped_seebeck_coefficient_microvolt_per_K": {"900 K": -399}, "undoped_seebeck_coefficient_with_scattering_by_density_of_states_microvolt_per_K": {"900 K": -549}, "undoped_seebeck_coefficient_by_axis_microvolt_per_K": {"a": {"900 K": -428}, "c": {"900 K": -379}}, "undoped_conductivity_over_relaxation_time_1e18_per_ohm_m_s": {"900 K": 0.00066}, "undoped_conductivity_over_relaxation_time_by_axis_1e18_per_ohm_m_s": {"a": {"900 K": 0.00039}, "c": {"900 K": 0.0012}}, "undoped_carriers_of_each_sign_per_cm3": {"900 K": 3.3e+16}, "fermi_level_below_the_valence_band_top_eV": {"300 K": [-0.13, -0.07, 0.0, 0.12], "600 K": [-0.31, -0.19, -0.06, 0.1], "900 K": [-0.5, -0.32, -0.14, 0.09]}, "conductivity_mass_in_electron_masses": {"300 K": [2.5, 2.5, 2.5, 4.1], "600 K": [3.4, 3.4, 3.5, 5.6], "900 K": [4.7, 4.7, 4.8, 7.5]}, "seebeck_mass_in_electron_masses": {"300 K": [2.6, 2.6, 2.4, 0.65], "600 K": [1.7, 1.7, 1.7, 0.66], "900 K": [1.3, 1.3, 1.3, 0.58]}, "highest_power_factor_over_relaxation_time_1e10_W_per_m_K2_s": {"300 K": 5.5, "600 K": 5.8, "900 K": 4.9}, "doping_at_that_power_factor_per_cm3": {"300 K": 2e+20, "600 K": 2e+20, "900 K": 2e+20}, "seebeck_coefficient_at_that_power_factor_microvolt_per_K": {"300 K": 183, "600 K": 195, "900 K": 200}, "gap_of_these_bands_eV": 1.49}, "structure": {"cell": {"a": 10.438, "c": 5.851}, "sites": [["La", "3d", 0.0226, 0.4564, 0], ["La", "3d", 0.3071, 0.2085, 0.5097], ["Ge", "1a", 0, 0, 0.0945], ["Ge", "1b", "1/3", "2/3", 0.5842], ["Ge", "1c", "2/3", "1/3", 0.2505], ["S", "1a", 0, 0, 0.7214], ["S", "1b", "1/3", "2/3", 0.212], ["S", "3d", 0.0772, 0.2235, 0.2429], ["S", "3d", 0.1879, 0.7442, 0.7357], ["S", "3d", 0.4109, 0.2463, 0.996], ["S", "3d", 0.5046, 0.0837, 0.4834]], "relaxed_in": "r²SCAN", "starting_structure": "a calculated one from the Alexandria database"}, "ground_state": {"method": "r²SCAN", "program": "dft", "energy_above_hull_meV_per_atom": 4, "magnetic_order": "none"}, "notes_on_the_results": {"notes": ["The bands have a gap of 1.49 eV, against a gap of 1.50 eV without spin–orbit coupling. r²SCAN puts empty f bands too low and filled ones too high, so these results would be unreliable if the narrow f bands of La lay near a band edge, which this calculation doesn't tell.", "Within 0.3 eV of their top, the valence bands have maxima at a point near k = (0.33, 0.33, 0.47) (2 valleys, in one spin–orbit branch) and at L (one valley, in one spin–orbit branch, 0.01 eV lower). Here k is in the reciprocal axes of the conventional cell. Valleys with a barrier of under 15 meV between them count as one. Where the coupling parts the spins, a valley that is named for a point may lie beside it. Where two bands cross, the interpolation can make the crossing look like a valley.", "The sums count the calculated bands' states within 1.2 eV of the band edges, with BoltzTraP2's limit on the Fermi function's argument (fd._FD_XMAX) set to 60. For the second set, our script finds the mean squared velocity at each energy in bins of 0.005 meV, on up to eight randomly shifted k-meshes.", "BoltzTraP2 interpolated the bands from 397 k-points that symmetry leaves distinct, and misses further points near the edges by about 2 meV. The crystal's lattice planes lie up to 9.0 Å apart, so each k-point near a band edge was put on a line of 16 across the zone, at right angles to those planes. As a check, the sums were repeated with lines of half as many, with other random shifts. That changes the given tables of Seebeck coefficients and conductivities by 1% or less, with a coefficient's size taken as at least 86 μV/K and at most 500.", "The undoped values hang on the gap, and the coefficient above all on the assumption that electrons and holes have the same relaxation time. At 900 K they hold only for a perfect crystal, since a real one's defects can outnumber so few carriers. At 300 and 600 K so few carriers cross the gap that they aren't given."]}, "run_times": {"this_property": ["r²SCAN+SOC single point with band energies, 2 runs (23 atoms, 24 k-points): 69 s (bands at 22 k-points) and 5.0 min (bands at 97 k-points) on 16 vCPUs (Intel Xeon).", "r²SCAN+SOC single point with band energies, 2 runs (23 atoms, 24 k-points, bands at 162 k-points): 5.9 to 6.5 min each on 16 vCPUs (Intel Xeon).", "BoltzTraP2, band interpolation and Boltzmann transport, 2 runs (23 atoms, 46 bands): 35 s (129 irreducible k-points) and 40 s (397 irreducible k-points) on 4 vCPUs (AMD EPYC).", "BoltzTraP2, band interpolation and search for valleys (23 atoms, 46 bands, 79 irreducible k-points): 2 s on 4 vCPUs (AMD EPYC).", "Together these used 5.0 vCPU-hours."]}}